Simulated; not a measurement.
{"formula": "C10H12CdO8", "space_group": "C2/c", "property": "point defect", "of": {"defect": "H vacancy", "site_is_one_of": [["H", "8f", 0.04, 0.2074, 0.4875], ["H", "8f", 0.0537, 0.2239, 0.6671], ["H", "8f", 0.1308, 0.5233, 0.5724], ["H", "8f", 0.1769, 0.1098, 0.6958], ["H", "8f", 0.2328, 0.1322, 0.0886], ["H", "8f", 0.2528, 0.1829, 0.8287]]}, "method": {"name": "r²SCAN+rVV10 supercell at one k-point, searched from several starting structures in PBEsol, corrected for its size, and set against HSE06's band edges", "program": "VASP 6.6.1, with our DFT code for the band edges and the permittivity, and pydefect 0.10.1 for the correction"}, "notes": ["The remaining notes are on the crystal's structure and ground state.", "The gap in r²SCAN+rVV10 is typically 20 to 30% too narrow, by our tests."], "caution": "Some of these results are doubtful; see the notes after them.", "values": {"stable_charges": null, "transition_levels": null, "formation_energy_with_fermi_level_at_valence_band_top_eV": null, "formation_energy_with_fermi_level_in_mid_gap_eV": null}, "structure": {"cell": {"a": 11.774, "b": 5.361, "c": 17.832, "beta": 95.59}, "sites": [["Cd", "4e", 0, 0.1881, 0.25], ["H", "8f", 0.04, 0.2074, 0.4875], ["H", "8f", 0.0537, 0.2239, 0.6671], ["H", "8f", 0.1308, 0.5233, 0.5724], ["H", "8f", 0.1769, 0.1098, 0.6958], ["H", "8f", 0.2328, 0.1322, 0.0886], ["H", "8f", 0.2528, 0.1829, 0.8287], ["C", "8f", 0.1312, 0.4751, 0.8322], ["C", "8f", 0.132, 0.227, 0.493], ["C", "8f", 0.1841, 0.4067, 0.5408], ["C", "8f", 0.1971, 0.0696, 0.4521], ["C", "8f", 0.2052, 0.2749, 0.8708], ["O", "8f", 0.0257, 0.4857, 0.8382], ["O", "8f", 0.095, 0.0713, 0.684], ["O", "8f", 0.1379, 0.1021, 0.9067], ["O", "8f", 0.1803, 0.3675, 0.2932]], "relaxed_in": "r²SCAN+rVV10", "starting_structure": "a measured one from the Crystallography Open Database"}, "ground_state": {"method": "r²SCAN+rVV10", "program": "our DFT code", "energy_above_hull_meV_per_atom": 174, "magnetic_order": "none"}, "notes_on_the_results": {"notes": ["Charges from +3 to −1 were calculated, in a supercell of 186 atoms whose images lie 10.0 Å apart. There, at one mean-value k-point, away from Γ, VASP relaxed seven defect structures with PBEsol, and then, with r²SCAN+rVV10, the best at each charge that the defect held. A relaxation stops, often at its first step in the second functional, once it is predicted to gain under 4 meV more in the first or 8 meV in the second, and that gain is counted. One that runs out of steps may have up to 50 meV left. The size correction (after Kumagai and Oba) uses a static permittivity of 3.9 to 4.7 by axis. Of the six sites that H has, only three were calculated.", "The band edges are HSE06's, by our DFT code, 4.6 eV apart. Aligned by the mean electrostatic potential, HSE06's valence-band top lies 0.44 eV below r²SCAN+rVV10's, and its conduction-band bottom 0.46 eV above r²SCAN+rVV10's, whose gap is 3.67 eV with the supercell's settings. Unless it is said below, a deep level stays put while those edges move, so its depth changes by that edge's shift.", "The defect's levels aren't settled, since at a charge of +3 and +1 a run didn't finish or didn't settle.", "The study goes on without counting those runs of the defect, so none of the numbers below is settled. That leaves no calculated state at a charge of +3 and +1, though one there may be stable. It may lie far lower, so any formation energy below may be far too high, and any charge beyond those that were calculated is a guess. As the Fermi level rises through the gap, the defect's charge goes from 0 to −1. (0/−1) lies 2.69 eV above the valence-band top and 1.87 eV below the conduction-band bottom.", "At a charge of 0, with one unpaired electron and 73% of the atoms' spin on one C, its nearest C (at first 1.08 Å away) moves about 0.05 Å outwards. At a charge of −1, its nearest C (at first 1.08 Å away) moves about 0.15 Å inwards.", "Formation energy, not settled: 2.33 eV with the Fermi level in mid-gap (2.33 eV at the valence-band top and 0.45 eV at the conduction-band bottom), with a chemical potential, counted from the element at 0 K, of −0.35 eV for H, in equilibrium with elemental C, solid H₂O from the Materials Project, solid CdCO₃ from the Materials Project and solid Cd(OH)₂ from the Materials Project. By these energies the crystal can't form from H₂ and O₂ at 1000 K and 1 bar (−0.71 eV for H and −1.10 eV for O), so, of the growths that its competing phases allow, the one that needs the least of those gases is taken, whether or not it is the best. These energies put the crystal 174 meV per atom above its competing phases of other formulas, so it is taken as level with them, which narrows the chemical potentials' range or fixes them.", "At a charge of −1 the defect can capture a hole from the valence-band top, which frees 2.69 eV. Its luminescence isn't settled, since its levels aren't, so these numbers are only for information. The atoms then move, by 3.5 amu^½ Å in mass-weighted distance, and give 0.89 eV to phonons, so the emission peaks at 1.80 eV. Of that relaxation, 0.19 eV is the correction for the cell's size, mostly for the ions' polarisation beyond it. The motion and its forces are only those within the cell. By the forces that set off that motion, the phonons' mean energy is 102 meV, and so the Huang–Rhys factor is 8.7. That makes the band 0.71 eV wide at half its height in the cold, and 0.72 eV at 300 K. The two states' parabolas cross 0.91 eV up, which is the classical barrier to capture without light. Any error in HSE06's gap passes into these energies.", "At a charge of +3 and +1 at least one starting structure didn't settle, or rearranged the whole cell, and is left out. It didn't settle on every site, so a lower one may have been missed."], "on_the_method": {"known_error": "This sort of defect wasn't checked systematically, but donors' levels deeper than 0.1 eV were 0.4 eV from measured ones on average, and anion vacancies' 0.6 eV; formation energies were 0.5 eV off for Schottky and Frenkel pairs, nearly all in halides, and a like calculation of neutral oxygen vacancies was 0.8 eV off."}}, "run_times": {"this_property": ["Our DFT code, r²SCAN single point, 2 runs (62 atoms): 8 s (15 k-points) and 19 s (96 k-points) on 16 vCPUs (AMD EPYC).", "Our DFT code, r²SCAN single point with band energies, 3 runs (62 atoms): from 14 s (15 k-points, bands at 32 k-points) to 23 s (54 k-points, bands at 4 k-points) on 16 vCPUs, summing to 60 s.", "Our DFT code, HSE06 single point (62 atoms, 12 k-points): 2.9 min on 16 vCPUs (Intel Xeon).", "Our DFT code, r²SCAN DFPT Γ-point phonons, permittivity and Born charges with their ground state (62 atoms, 15 k-points, further k-points of its own for the field's response): 3.2 min on 16 vCPUs (Intel Xeon).", "pydefect, finite-size charge corrections, 3 runs: 2 to 3 s each on 4 vCPUs (AMD EPYC), summing to 8 s.", "Its runs, timed or not, include those on the perfect crystal, and any on an element, but not those behind its hull of competing phases."]}}